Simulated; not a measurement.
{"formula": "Mn3Ru3ZnP4", "space_group": "P-6m2", "property": "magnetic moments under pressure", "method": {"name": "r²SCAN, from cells of slightly less and more volume with the shape and atoms relaxed, at 0 K", "program": "dft", "known_error": "In our tests of r²SCAN on three strongly magnetic metals, the net moment's fall with pressure was within 12% of the measured one in two of them, but three times too small in YFe₂, and in 29 crystals whose d ln m/d ln V was 1 or more, another meta-GGA found no magnetic order in half, and typically differed by a factor of two in the rest."}, "notes": ["The remaining notes are on the crystal's structure and ground state.", "r²SCAN can give a metal moments that are too large, or that the real one lacks, and can choose the wrong order."], "structure": {"cell": {"a": 7.172, "c": 3.29}, "sites": [["Mn", "3j", 0.5433, 0.4567, 0], ["Ru", "3k", 0.1959, 0.8041, 0.5], ["Zn", "1a", 0, 0, 0], ["P", "1c", "1/3", "2/3", 0], ["P", "3k", 0.8244, 0.1756, 0.5]], "relaxed_in": "r²SCAN", "starting_structure": "a calculated one from the Open Quantum Materials Database"}, "values": {"log_moment_slope_with_log_volume": 1.08, "hydrostatic_bulk_modulus_GPa": 164}, "ground_state": {"method": "r²SCAN", "program": "dft", "energy_above_hull_meV_per_atom": 67, "magnetic_order": "antiferromagnetic"}, "notes_on_the_results": {"notes": ["With 2% less and more volume (steps of 0.02 in ln V), and the shape and atoms relaxed, in the same magnetic order, the pressure changes by +3.42 and −3.15 GPa, which is a bulk modulus of 164 GPa. Each 1% of volume changes a by 0.22% and c by 0.55%.", "The integral of the spin density's size, which is 0.98 μB per atom, changes by −2.20% when squeezed and by +2.12% when stretched, so d ln m/d ln V is 1.08."]}, "run_times": {"this_property": ["r²SCAN relaxation in a fixed cell, 5 runs (22 atoms, 392 k-points, spin-polarised): from 35 s (1 step) to 2.3 min (3 steps) on 16 vCPUs, summing to 7.4 min."]}}